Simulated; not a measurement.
{"formula": "Li2USn3Se6", "space_group": "C2/m", "property": "altermagnetism and spin splitting", "method": {"name": "r²SCAN+rVV10", "program": "dft", "known_error": "Its classing of a given order agreed with a second analysis for all 137 antiferromagnets in our tests, so it is as sure as the calculated order and structure."}, "notes": ["The values leave out spin–orbit coupling.", "The remaining notes are on the crystal's structure and ground state.", "A partly filled 5f shell has several states in r²SCAN, and a calculation can end in one that is up to 0.1 eV per atom above the lowest, with another gap and another ranking of the magnetic orders.", "The moments on uranium are the spins alone, without the orbital moment, which opposes the spin and is usually as large or larger. The real moments on uranium, and their order, may be quite different, or they may vanish.", "r²SCAN puts the filled 5f levels of uranium too high and the empty ones too low, so the real gap may be much wider than r²SCAN's.", "r²SCAN+rVV10 can choose the wrong magnetic order, or give one to a crystal that really has none."], "caution": "The crystal's structure or ground state is in some doubt; see the notes after the results.", "values": {"is_altermagnet": false, "largest_spin_moment_within_a_sphere_μB": 2.04}, "structure": {"cell": {"a": 7.09, "b": 12.279, "c": 7.351, "beta": 108.08}, "sites": [["Li", "4g", 0, 0.3228, 0], ["U", "2a", 0, 0, 0], ["Sn", "2d", 0, 0.5, 0.5], ["Sn", "4h", 0, 0.1639, 0.5], ["Se", "4i", 0.2413, 0, 0.7504], ["Se", "8j", 0.2419, 0.1618, 0.2289]], "relaxed_in": "r²SCAN+rVV10", "starting_structure": "a calculated one from the Alexandria database"}, "ground_state": {"method": "r²SCAN+rVV10", "program": "dft", "energy_above_hull_meV_per_atom": 54, "magnetic_order": "antiferromagnetic"}, "notes_on_the_results": {"notes": ["In the calculated order, spins are opposed in 2/3 of the U–U pairs at 7.09 Å and in all at 7.35 Å. The real crystal's pattern can be another.", "It isn't an altermagnet, since a translation takes one spin's atoms to the other's, which makes the two spins' bands the same at every k-point. None of the orders that were searched is one.", "The remaining notes are on the crystal's structure and ground state.", "The ground state's band edges weren't searched for again with spin–orbit coupling, so its gap with that may be too wide."]}}